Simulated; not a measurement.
{"film": "amorphous In–Ga–Zn oxide (In:Ga:Zn = 2:1:1)", "defect": "one added H", "method": "Plane-wave PAW DFT in VASP 6.6.1, with the potentials In_d, Ga_d_GW, Zn, O and H, at 450 eV, in a periodic amorphous cell of about 72 metal atoms, made self-consistent at the one k-point (¼, ¼, ¼). Each run begins with a rough one in PBEsol, which in a charged cell gives a BRMIX warning, as it starts from neutral atoms. Every run is a single point at a structure that r²SCAN relaxed in our DFT code, in a cell that a learned potential had quenched. A defect's structure is a minimum from a search about one site. It needn't be the lowest there, nor its charge the stable one. The cell has one defect for about 100 O, and a uniform background cancels any charge. Its O are matched to the perfect film's by the least movement, which also names any vacant site, and a distance from the defect is from the nearest of that site and its H. r²SCAN and LAK are meta-GGAs, and HSE06 is a screened hybrid. A quadrupole coupling, as NMR sees it, is C_Q = eQV_zz/h, where V_zz is the largest principal value in size of the electric field gradient at the nucleus, with the atoms at rest and no spin. η is that tensor's asymmetry, from 0 to 1, and near 1 the sign of C_Q means little. Q is 2.85783 for ²H, −25.58 for ¹⁷O, 772 for ¹¹⁵In, 107 for ⁷¹Ga and 122 for ⁶⁷Zn, in mb (Pyykkö, Mol. Phys. 116, 1328, 2018), the last good to 8%. The cores are frozen, so their polarisation is left out. The atoms described are any H, any hydroxyl's O, the nearest metal to any H on metal and, where electrons are trapped, the nearby metal or pair of metals whose spheres gain most s electrons in r²SCAN. Beside an H, those must also match the metals that hold the electrons in our DFT code. If that leaves no O or no metal, the most changed one is added, which is that within 4 Å whose 1s level the defect moves most, up or down. In, Ga and Zn count as bonded to O within 2.65, 2.35 and 2.5 Å, and to H within 2.45, 2.2 and 2.25, and H to O within 1.3.", "film's_making": "The film is modelled by 8 cubic, periodic and stoichiometric cells of 171 atoms, with no surface and no hydrogen of their own. A learned potential cooled each from a melt, at 10 K/ps from 1,900 to 700 K, at no pressure. r²SCAN relaxed the cells to zero pressure, though a cube keeps a shear stress of about 1 GPa, and aged them: it put a vacancy (neutral, and +2) or a proton at each O, or a hydride beside each metal atom, relaxed, undid that and relaxed again, and kept any form that was over 0.04 eV lower with no O–O or metal–metal bond. A wider search can still find lower ones. A sputtered or ALD film isn't made so, and its structure may differ.", "known_errors": "Against PySCF's r²SCAN with all electrons in 11 small molecules, the gradients at In, Ga and Zn were on average 10 to 12% too small with the usual potentials, and 2 to 4% with semicore ones, which free the next s and p shells. With either they were about 4% too small at O, and 3% too large at H. In four cells of amorphous InGaZnO₄, semicore potentials raised In's by 10%, Ga's by 9% and Zn's by 4%. No value here is corrected for that. In five defects' cells with the usual potentials, a cutoff of 600 eV or four k-points moved an element's in r²SCAN by under 1% on average. No larger cell was tried, and no second code has repeated a film.", "lab_check": "Against seven measured couplings of Zn, Ga and O in crystalline oxides and hydroxides, r²SCAN's median miss was 20%, which misses our bar of 15%, LAK's 20% and HSE06's 18%. r²SCAN's were 20 to 26% too small at three Ga, 43% at the one Zn, and up to 17% too large at three O. With semicore potentials, which we tried afterwards, its median miss was 18%. We found none at In or H, or in a film.", "series": "Quadrupole couplings: added H atoms in amorphous In–Ga–Zn oxide (In:Ga:Zn = 2:1:1)", "cell": {"name": "cell 5, site 146", "atoms_with_no_defect": "In36 Ga18 Zn18 O99", "side_Å": 13.19, "film's_density_g/cm³": 6.1}, "charge": "+1", "hydrogen_is": "a hydroxyl", "atoms_within_4_Å_of_the_defect_or_described_below,_by_their_numbers_in_this_cell,_xyz_in_Å": "H 171: 0.00 0.00 0.00; O 75: -0.59 0.54 0.54; O 141: -0.90 -2.20 0.30; Ga 51: -1.03 2.29 -0.04; O 113: 1.85 1.81 -0.13; In 29: -1.86 -0.87 1.69; In 11: 1.40 1.72 1.95; O 146: 1.96 -0.17 2.61; In 19: -2.23 -1.97 -1.42; O 109: -0.22 3.07 1.40; O 134: -2.83 -0.06 -2.09; Zn 65: 3.30 0.85 -0.92; O 117: -2.83 2.23 0.05; O 168: -3.46 -1.24 0.31; O 135: -0.73 -1.17 3.44; O 160: -0.46 3.45 -1.37; Ga 37: -0.12 -3.71 1.03; Ga 42: 1.09 -1.53 3.41", "nuclei": [{"nucleus": "²H of atom 171", "is": "a hydroxyl's H", "neighbours_(and_how_many_O_each_metal_has)": "nearest O at 0.966 and 2.40 Å; its O has Ga at 1.89 Å (4 O), In at 2.22 Å (6 O)", "C_Q_MHz": {"r²SCAN": 0.298, "LAK": 0.298, "HSE06": 0.3}, "η": {"r²SCAN": 0.04, "LAK": 0.04, "HSE06": 0.04}}, {"nucleus": "¹⁷O of atom 75", "is": "a hydroxyl's O", "neighbours_(and_how_many_O_each_metal_has)": "Ga at 1.89 Å (4 O), In at 2.22 Å (6 O); H at 0.966 Å", "from_the_defect_Å": 0.97, "in_the_perfect_film": "Ga at 1.83 Å (4 O), In at 2.10 Å (6 O), In at 2.21 Å (6 O)", "moved_from_there_Å": 0.35, "in_the_perfect_film_in_r²SCAN": {"C_Q_MHz": 5.1, "η": 0.47}, "C_Q_MHz": {"r²SCAN": -6.26, "LAK": -6.42, "HSE06": 6.32}, "η": {"r²SCAN": 0.98, "LAK": 0.91, "HSE06": 0.98}}, {"nucleus": "⁷¹Ga of atom 51", "is": "the most changed metal within 4 Å", "neighbours": "O at 1.80, 1.83, 1.86 and 1.89 Å; nearest metal Ga at 3.13 Å", "from_the_defect_Å": 2.51, "in_the_perfect_film": "O at 1.80, 1.83, 1.85 and 1.90 Å; nearest metal In at 3.04 Å", "moved_from_there_Å": 0.09, "in_the_perfect_film_in_r²SCAN": {"C_Q_MHz": 25.0, "η": 0.17}, "C_Q_MHz": {"r²SCAN": 20.8, "LAK": 20.9, "HSE06": 21.6}, "η": {"r²SCAN": 0.42, "LAK": 0.42, "HSE06": 0.41}}], "other_atoms_within_4_Å": {"columns": "the atom (and its neighbours), its distance from the defect in Å, C_Q in MHz in the perfect film in r²SCAN, the same here in r²SCAN, LAK and HSE06, and η here in r²SCAN", "rows": ["O 141 (In2Ga) 2.40 5.49 4.83 4.42 4.99 0.78", "O 113 (In2Zn, was In2GaZn) 2.59 1.90 4.02 3.71 4.16 0.26", "In 29 (6 O) 2.66 -100 202 199 211 0.68", "In 11 (5 O, was 6 O) 2.95 179 300 298 315 0.40", "O 146 (InGaZn) 3.26 4.55 4.76 4.33 5.03 0.52", "In 19 (5 O) 3.30 248 226 223 240 0.85", "O 109 (InGa2) 3.38 3.61 4.88 4.45 5.13 0.56", "O 134 (In2Ga) 3.52 4.51 4.41 4.08 4.60 0.59", "Zn 65 (4 O) 3.53 28.1 26.3 26.7 26.9 0.75", "O 117 (InGa2) 3.60 5.08 5.07 4.69 5.29 0.43", "O 168 (In3Ga) 3.69 -3.31 -3.11 -3.03 -3.13 0.19", "O 135 (In2GaZn) 3.71 -1.76 -1.70 -1.55 -1.86 0.51", "O 160 (InGaZn2) 3.74 -1.93 -2.30 -2.24 -2.35 0.37", "Ga 37 (4 O) 3.85 19.8 20.2 20.3 21.0 0.25", "Ga 42 (4 O) 3.90 13.6 -13.1 -13.1 -13.7 0.99"]}, "run_times": ["r²SCAN ground state, with core levels and field gradients, in VASP, 2 runs (171 to 172 atoms): 617 to 950 s each on 16 vCPUs (AMD EPYC, Intel Xeon).", "LAK ground state, with core levels and field gradients, in VASP (172 atoms): 890 s on 16 vCPUs (Intel Xeon).", "HSE06 ground state, with core levels and field gradients, in VASP (172 atoms): 4,422 s on 16 vCPUs (AMD EPYC)."]}